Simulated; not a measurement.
{"material": "amorphous Al₃₅La₃₅Zr₃₀ oxide", "family": "optical oxide films and glasses", "design": {"base": "Zr", "second": "La", "second_percent": 35, "third": "Al", "third_percent": 35, "fourth": null, "fourth_percent": 0}, "nominal_atomic_percent": {"Al": 13.21, "La": 13.21, "O": 62.26, "Zr": 11.32}, "method": "One cell of this glass, which learned potentials quenched from the melt and DFT then relaxed. One cell's values scatter about the glass's. Springs kept the hot anions from pairing. So fast a quench leaves more disorder than a real glass has, and the composition may really crystallise or unmix. VASP then calculated the cells in r²SCAN+rVV10 at one k-point, without spin. A cell counts as relaxed if no force is over 0.15 eV/Å. A learned potential proposes how the ions follow a strain or a field, and directions in which it slides are pinned. That can leave one cell's modulus a fifth too high. The moduli are Voigt's averages, an upper bound. Neighbours are counted within 1.32 times the cation's usual distance to its three nearest anions, and their means are over the cations. The mean bond length averages each kind of bond's median. The formation energy is from the elements' crystals and molecules, whose runs had their own cutoff and k-meshes, with no correction. The electrons' responses are plain r²SCAN's. The spectrum is of independent electrons on a finer mesh, with the empty bands raised by HSE06's shift. Tauc's line is fitted where α is 30,000 to 200,000 per cm, and no gap is given where it ends well below the cells' lowest transitions. The index is at 633 nm, from ε∞ in a finite field, with that spectrum's dispersion.", "check_against_measurements": {"summary": "Against measurements on dense films and bulk glasses of oxides and oxynitrides, this method's mean error, and its root-mean-square error in a change, were: density 1% low and 5% (45 cases); Young's modulus 18% low and 21% (29 cases); index 1% high and 3% (34 cases); dielectric constant κ 3% low and 37% (76 cases); Tauc gap 13% low and 23% (31 cases, and 1 with no value). Over amorphous materials of all sorts, they were 1% high and 2% for 50 bond lengths, and 1% high and 13% for 53 coordination numbers. No formation energy or thermal conductivity was compared.", "properties": {"density": {"bar": "met", "least_change_taken_as_resolved": "12%"}, "Young's modulus": {"bar": "missed, with an error in a change of 21% (23% among films), against a bar of 11% and 64% for predicting no change", "least_change_taken_as_resolved": "26%"}, "refractive index": {"bar": "missed, with an error in a change of 4.1% among films, against a bar of 3.5% and 19% for predicting no change", "least_change_taken_as_resolved": "7%"}, "dielectric constant κ": {"bar": "missed, with an error in a change of 37% (45% among films), against a bar of 15% and 90% for predicting no change", "least_change_taken_as_resolved": "57%"}, "Tauc gap": {"bar": "missed, with an error in a change of 23%, against a bar of 9% and 39% for predicting no change", "least_change_taken_as_resolved": "26%"}, "mean bond length": {"bar": "missed, with an error in a change of 2.7% among films, against a bar of 2% and 22% for predicting no change", "least_change_taken_as_resolved": "4%"}, "mean coordination number": {"bar": "missed, with an error in a change of 13% (15% among films), against a bar of 10% and 69% for predicting no change", "least_change_taken_as_resolved": "17%"}}}, "known_limit": "In the comparison with measurements, five of nine films with much La or Zr had a calculated κ of 1.6 to 1.8 times the measured one, though two of LaLuO₃ had a third too little. So a rise in κ that comes from adding either may not be real.", "atoms_in_the_cell": {"Al": 13, "La": 13, "O": 63, "Zr": 12}, "density_g_per_cm3": 4.991, "youngs_modulus_gpa": 105.566, "mean_coordination": 5.763, "mean_bond_length_angstrom": 2.185, "formation_energy_ev_per_atom": -3.56, "static_dielectric_constant": 16.336, "refractive_index": 1.955, "tauc_gap_ev": 5.565, "bulk_modulus_gpa": 94.151, "shear_modulus_gpa": 40.197, "electronic_dielectric_constant": 3.72, "hse06_gap_between_levels_at_gamma_ev": 5.278, "failures": [], "structure_from_the_learned_potential": {"cubic_cell_side_angstrom": 11.245, "positions_angstrom": {"Al": [[5.677, 10.368, 0.543], [6.852, 1.385, 10.093], [5.349, 4.9, 6.547], [5.303, 1.836, 4.991], [9.674, 10.893, 5.644], [9.088, 2.529, 2.935], [11.125, 2.203, 4.919], [9.497, 2.899, 9.888], [3.151, 8.724, 4.824], [2.492, 9.214, 8.255], [10.249, 5.067, 1.692], [5.187, 3.885, 9.439], [5.445, 10.781, 7.697]], "La": [[2.098, 6.646, 6.795], [8.153, 8.358, 11.17], [7.813, 2.103, 6.718], [2.876, 0.304, 5.909], [5.328, 7.36, 2.817], [9.609, 8.008, 3.436], [3.297, 0.854, 9.805], [7.182, 4.989, 0.533], [1.658, 3.486, 7.796], [0.483, 9.074, 11.035], [4.044, 1.937, 2.2], [11.016, 0.507, 8.658], [2.74, 5.175, 11.028]], "O": [[7.26, 6.741, 9.79], [9.989, 9.98, 7.13], [6.234, 4.073, 8.03], [1.762, 1.255, 7.7], [1.278, 5.336, 9.174], [11.137, 11.195, 1.37], [1.157, 1.499, 10.52], [5.794, 0.658, 8.961], [6.134, 2.931, 10.631], [4.975, 5.547, 10.16], [8.836, 5.894, 4.304], [8.323, 1.772, 9.163], [10.818, 2.431, 3.151], [11.21, 4.265, 0.419], [6.106, 9.131, 7.669], [3.559, 3.263, 9.339], [3.435, 7.748, 8.729], [7.071, 7.055, 1.539], [7.155, 0.098, 0.066], [10.43, 10.11, 4.267], [9.767, 2.053, 0.191], [3.39, 6.637, 1.64], [1.978, 1.01, 2.183], [0.707, 8.759, 2.318], [2.648, 10.084, 3.89], [5.896, 9.742, 2.18], [10.987, 7.112, 5.846], [9.79, 10.285, 10.401], [10.793, 2.842, 8.733], [0.982, 0.856, 4.776], [1.712, 10.226, 9.537], [10.129, 5.781, 7.945], [3.651, 2.029, 4.547], [9.515, 6.335, 0.698], [8.695, 9.671, 1.924], [0.013, 5.849, 2.906], [8.337, 7.323, 6.989], [8.447, 0.969, 2.52], [0.169, 3.806, 5.679], [2.497, 7.191, 4.3], [5.695, 8.948, 10.678], [2.488, 3.319, 1.111], [10.025, 7.684, 9.703], [8.861, 4.553, 9.88], [6.035, 4.595, 2.577], [7.526, 8.68, 4.358], [3.752, 10.506, 8.03], [3.605, 4.916, 6.767], [7.97, 11.195, 5.326], [0.91, 8.187, 8.225], [2.481, 8.991, 6.415], [8.393, 2.921, 4.482], [5.964, 1.025, 3.583], [4.873, 8.566, 4.984], [5.912, 6.476, 7.508], [6.051, 6.014, 5.109], [8.807, 4.087, 2.14], [10.087, 1.328, 6.133], [8.346, 4.452, 6.559], [4.406, 0.294, 0.504], [5.422, 0.698, 6.333], [0.992, 6.827, 0.25], [5.948, 3.42, 5.483]], "Zr": [[0.737, 2.197, 1.022], [0.89, 10.808, 3.163], [7.916, 5.629, 8.196], [7.24, 4.581, 4.129], [9.225, 0.154, 0.767], [10.269, 8.035, 7.626], [1.599, 6.988, 2.46], [7.287, 10.706, 3.419], [10.044, 5.301, 5.823], [10.757, 5.779, 10.128], [6.544, 7.949, 6.022], [5.334, 7.518, 9.249]]}}, "structure_relaxed_by_dft": {"cubic_cell_side_angstrom": 11.232, "positions_angstrom": {"Al": [[5.663, 10.357, 0.553], [6.85, 1.368, 10.089], [5.348, 4.893, 6.53], [5.298, 1.834, 4.984], [9.649, 10.877, 5.644], [9.075, 2.519, 2.918], [11.098, 2.204, 4.918], [9.486, 2.9, 9.9], [3.154, 8.729, 4.813], [2.494, 9.197, 8.249], [10.228, 5.069, 1.696], [5.188, 3.869, 9.426], [5.447, 10.756, 7.684]], "La": [[2.113, 6.643, 6.768], [8.139, 8.355, 11.158], [7.787, 2.091, 6.732], [2.871, 0.31, 5.899], [5.306, 7.344, 2.823], [9.593, 7.986, 3.409], [3.288, 0.865, 9.786], [7.152, 4.987, 0.53], [1.646, 3.485, 7.797], [0.497, 9.073, 11.036], [4.04, 1.961, 2.203], [10.986, 0.512, 8.655], [2.756, 5.2, 10.988]], "O": [[7.255, 6.738, 9.771], [9.987, 9.974, 7.126], [6.236, 4.057, 8.018], [1.759, 1.254, 7.694], [1.269, 5.351, 9.151], [11.139, 11.167, 1.358], [1.146, 1.489, 10.51], [5.809, 0.651, 8.938], [6.125, 2.911, 10.623], [4.99, 5.524, 10.149], [8.811, 5.886, 4.295], [8.33, 1.756, 9.168], [10.806, 2.411, 3.138], [11.187, 4.267, 0.421], [6.103, 9.103, 7.673], [3.554, 3.258, 9.312], [3.437, 7.728, 8.723], [7.058, 7.038, 1.549], [7.15, 0.085, 0.074], [10.384, 10.108, 4.249], [9.753, 2.061, 0.218], [3.399, 6.642, 1.618], [1.962, 1.046, 2.212], [0.712, 8.742, 2.323], [2.647, 10.09, 3.885], [5.888, 9.726, 2.186], [10.981, 7.097, 5.844], [9.784, 10.285, 10.378], [10.776, 2.852, 8.741], [0.959, 0.847, 4.79], [1.722, 10.21, 9.531], [10.099, 5.775, 7.94], [3.648, 2.04, 4.551], [9.508, 6.355, 0.714], [8.695, 9.651, 1.903], [0.002, 5.835, 2.924], [8.335, 7.316, 6.973], [8.429, 0.961, 2.518], [0.172, 3.802, 5.672], [2.525, 7.192, 4.271], [5.685, 8.942, 10.67], [2.496, 3.33, 1.069], [10.027, 7.681, 9.702], [8.842, 4.545, 9.883], [6.01, 4.534, 2.566], [7.527, 8.664, 4.342], [3.755, 10.491, 8.019], [3.601, 4.91, 6.753], [7.939, 11.169, 5.342], [0.918, 8.184, 8.209], [2.485, 8.994, 6.403], [8.399, 2.908, 4.477], [5.957, 1.032, 3.574], [4.876, 8.569, 4.986], [5.912, 6.456, 7.488], [6.041, 6.001, 5.091], [8.791, 4.083, 2.136], [10.055, 1.33, 6.132], [8.324, 4.447, 6.537], [4.389, 0.293, 0.509], [5.425, 0.696, 6.325], [0.991, 6.817, 0.266], [5.948, 3.414, 5.481]], "Zr": [[0.738, 2.217, 1.02], [0.879, 10.802, 3.166], [7.911, 5.612, 8.187], [7.231, 4.556, 4.117], [9.23, 0.146, 0.772], [10.261, 8.029, 7.616], [1.595, 6.962, 2.444], [7.273, 10.69, 3.424], [10.029, 5.293, 5.805], [10.74, 5.779, 10.112], [6.55, 7.928, 6.004], [5.345, 7.528, 9.223]]}}, "run_times": ["melt and quench on the learned potential PET-MAD-S 1.6 (with VASP's single points, to correct its pressure), 6 runs (98 to 101 atoms): 4,316 to 8,583 s each on 4 vCPUs (AMD EPYC, Intel Xeon).", "r²SCAN+rVV10 relaxation in VASP, 6 runs (98 to 101 atoms): 585 to 1,333 s each on 16 vCPUs (AMD EPYC).", "r²SCAN response to a field in VASP, 4 runs (98 to 101 atoms): 1,502 to 2,922 s each on 16 vCPUs (AMD EPYC, Intel Xeon).", "r²SCAN+rVV10 force constants in VASP, 4 runs (98 to 101 atoms): 592 to 876 s each on 16 vCPUs (AMD EPYC, Intel Xeon).", "r²SCAN+rVV10 elastic constants in VASP, 6 runs (98 to 101 atoms): 1,329 to 1,746 s each on 16 vCPUs (AMD EPYC, Intel Xeon).", "HSE06 levels in VASP, 4 runs (98 to 101 atoms): 287 to 410 s each on 16 vCPUs (AMD EPYC, Intel Xeon).", "r²SCAN optical spectrum in VASP, 4 runs (98 to 101 atoms): 823 to 1,177 s each on 16 vCPUs (AMD EPYC, Intel Xeon)."]}